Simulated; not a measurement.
{"title": "A matched pair for the selective deposition of Ru: Ru(EtCp)₂, with AcOH as the inhibitor, on Ru(0001) and on ZrO₂", "precursor": "Ru(EtCp)₂ [bis(ethylcyclopentadienyl)ruthenium]", "inhibitor": "AcOH [acetic acid]", "co-reactant": "H₂ [hydrogen]", "series": ["Selective deposition: Ru(EtCp)₂ [bis(ethylcyclopentadienyl)ruthenium], after each inhibitor, on two surfaces. The first is bare Ru(0001), and the second is hydroxylated monoclinic ZrO₂(-111), with 4.5 bridging OH per nm²", "Selective deposition: Ru(EtCp)₂ [bis(ethylcyclopentadienyl)ruthenium], after AcOH [acetic acid], on two surfaces. The first is bare Ru(0001), and the second is each member in turn"], "method": "Plane-wave PAW DFT, on periodic slabs. Learned potentials quenched any glass and proposed the poses and paths, and r²SCAN+rVV10 refined the lowest, so it gives the structures, bond lengths and charges. The other functionals' energies are single points on those structures, with hybrids only where the slab has a gap. A lower pose or path may exist, and only a few sorts of first reaction were searched. On a layer those were up to three sorts at what is left of the surface, and one attack on the inhibitor.", "known_errors": "Such calculations failed our test of whether they predict a measured selectivity. A kinetic rule, which we fixed beforehand, turned their energies into a call of growth on one surface, on the other, or with no selectivity. It was right for 22 of 50 published cases (44%), where always saying “no selectivity” is right for 25. Of the 25 selective cases it got 6 and had 3 backwards, and it called 9 of the other 25 selective. Where all the functionals agreed it was right for 19 of 38. On 24 further cases it got 11, as does that same guess. This tests the slabs, the energies and that rule together, and says nothing of any one energy's accuracy. The simpler comparisons of rates that are given here weren't tested themselves, and neither they nor the methods' agreement should be read as a forecast of whether or where a film grows. Each surface is one small, ideal patch, which is taken to stay as it is. A rate is that of the most reactive site that was found, however scarce, so a face with few such sites can seem as reactive as one with many. Steps, grain boundaries, dirt, later reactions, the precursor's decomposition in the gas and the growth of nuclei are left out, so a ratio of first steps' rates isn't a film's selectivity. This method's transition states missed our check against measurements: r²SCAN+rVV10 put 18 of 19, mostly of small molecules on silicon and metals, lower against the gas than experiments do, and was off by 0.38 eV on average (76% of their mean size, or 3.7 decades in a rate at 250 °C), and rev-vdW-DF2 by 0.30 eV (59%). A second check judged r²SCAN+rVV10's mean errors by pass marks that we fixed beforehand. Its measurements are mostly of small molecules, and its desorptions mostly of weakly bound ones, near 200 K. The 55 free-energy barriers to desorption from metals were 22% off, mostly too high, which passes, but is no better than guessing one value for all (rev-vdW-DF2 was 30% off, mostly too low, and misses). Without Au and Ag r²SCAN+rVV10's error is 32%, which would miss. The 31 on bare oxides and graphite were 18% off, which passes (rev-vdW-DF2 was 29% off, and misses). The 20 prefactors of desorption were 1.5 decades off, mostly too high, which only just passes, but is no better than guessing one value for all. The 16 free-energy barriers to a first reaction on metals were 26% off, mostly too low, which misses (rev-vdW-DF2 was 26% off, mostly too low, and misses). The 14 free-energy barriers to a layer's decomposition on metals were 51% off, mostly too high, which misses, and is no better than guessing one value for all (rev-vdW-DF2 was 50% off, and misses). The worst was four times too high, in a perfect layer that left its fragments no free site, and 3 more layers gave no value. The 10 chances that a precursor reacts at a collision were 4.2 decades off, too high in 8, which misses, and is no better than guessing one value for all (rev-vdW-DF2 was 4.0 decades off, too high in 8, and misses). About half of those references are our estimates from the dose that saturates a face, whereas the calculation is for its best site. The 12 chances that H₂ or CH₄ reacts at a collision with a metal were 1.6 decades off, too high in 12, which passes (rev-vdW-DF2 was 1.0 decades off, too high in 10, and passes). The 43 full layers' densities were 27% off, which misses. On metals the outcome was right for 42 of 43 molecules that react on heating, and 18 of 27 that leave whole, which misses. Another 5 of its slowest cases hadn't ended. No rate was checked for a precursor of Mo, Ru or Hf, on a native oxide, or for any precursor on a layer.", "definitions": "Energies are electronic ones, in eV, with no zero-point term. A binding energy, a top and a reaction energy count from the surface and the molecule apart, and are negative where they lie lower. A reaction's top is its highest saddle, or what stands in for one, and its products may lie higher still. Its barrier is that top above the whole molecule's bound state, as it's given. No barrier was searched between that state and the gas or a path's start, so the desorption barrier is taken as the binding's size. A reaction's values are those of the site where its path was followed, and its product may lie lower at another. A table of the fastest reaction's rates takes each method's own fastest at each temperature. But on a layer each reaction's way in from the gas was followed too, and gives the top where it's the harder step. A layer's loss counts from the intact layer, with any co-reactant apart. It's that of one of the better-held molecules, so a weaker one may go sooner, and the last ones later. A method that has no value for it is given r²SCAN+rVV10's in the fates. Those and the uptakes are a freshly dosed layer's, before any co-reactant. A star marks what is bound to the surface, and ·H a molecule or ligand that has taken up a hydrogen.", "rates": {"about": "Rates are by transition-state theory, from each named method's energies on r²SCAN+rVV10's structures, with a value for each temperature. The spread is the range of the methods' logarithms. rev-vdW-DF2 and optB88-vdW are close kin, so their agreement shows little. Gases are ideal, with their translation, rigid rotation, symmetry number and spin. Calculated vibrations are r²SCAN+rVV10's harmonic ones, of the whole molecule and of the surface's light atoms that it engages. A small imaginary one counts as real, and any under 50 cm⁻¹ is raised to that. Estimated vibrations come from a rule of ours, which turns a gas's rigid motions into soft vibrations and is fitted to calculated ones, so their prefactors are only typical ones. On 919 calculated states, most of them outside that fit, it misses the free energy's thermal part by 12% on average (about 13-fold in a rate at 280 °C), and by far more with bulky ligands, so it's shifted to match a like calculated state where there is one. For a bulky precursor that is bonded or reacting on an insulator's layer, that shift instead comes from fits of ours to how tightly its structure is held, made on about 4,000 calculated states. With each face left out in turn, they miss those states' thermal part by 5% on average (about threefold in a rate at 250 °C). They're less sure in the most crowded states, and at a top that is no saddle. On a conductor's layer the same fits are used, and are less sure, since they were made on insulators. They're corrected there by half of their mean miss on the clean face, for that precursor or else for others. Every site is taken to cover 0.2 nm², to match the calculated one, to ignore its neighbours and to trap each molecule that strikes it while it's empty. Desorption follows from that by detailed balance. “At once” marks a constant over kT/h, about 10¹³ s⁻¹, where this theory fails and no spread is given. A reaction's rate is how fast an unreacted site is converted for good, if that were its only reaction. A product can fall back until its by-product leaves, or until a further step uses it up, which is assumed to take a second. Only the time that a site spends unreacted is counted, so a rate can exceed that step's. A reaction with no barrier, whose product lies below the bound molecule, is taken straight from the gas, with no wait as that molecule, so its rate is an upper limit. A layer's group that leaves as a molecule counts as lost only once it's in the gas. An H atom that splits off an arriving molecule on a metal is assumed not to return. The rate includes the wait for a molecule, so it can't exceed the collisions, and methods that all reach that limit may still differ on the barrier. Tunnelling, other conformers and a weakly bound molecule's free gliding are left out, so the spread isn't the whole error. These are single steps on an ideal face, and not rates of growth.", "celsius": [150, 250, 350], "pressures_Pa": {"precursor": 10, "inhibitor": 100, "co-reactant": 100}}, "surfaces": {"Ru(0001)": {"is": "bare Ru(0001)", "work_function_eV": {"r²SCAN+rVV10": 5.15}}, "ZrO₂": {"is": "hydroxylated monoclinic ZrO₂(-111), with 4.5 bridging OH per nm²", "note": "Every OH bridges two Zr, whereas half of those on the like face of HfO₂ are terminal, so the two differ in their sites as well as their cation.", "slab's_band_edges_from_the_vacuum_eV": {"r²SCAN+rVV10": {"highest_filled": -6.52, "lowest_empty": -2.09}, "HSE06-D3(BJ)": {"highest_filled": -7.22, "lowest_empty": -1.67}}}}, "precursor_on_the_clean_surfaces": {"Ru(0001)": {"doubts": ["Some of these results are doubtful; see the notes after them."], "whole_molecule": {"shortest_distances_Å": {"its Ru to the face's Ru": 2.56, "its C to the face's Ru": 2.14}, "its_most_stretched_bond": "Ru–C, by 114%", "bader_charge_of_the_bound_molecule_e": -0.38, "binding_energy_eV": {"r²SCAN+rVV10": -3.15, "rev-vdW-DF2": -2.7, "optB88-vdW": -2.62, "spread": "0.53 eV (17%)"}, "vibrations": "calculated", "desorption": {"log10_prefactor_per_second_at_250_C": 18.1, "log10_rate_constant_per_second": {"r²SCAN+rVV10": [-20.3, -13.0, -8.0], "rev-vdW-DF2": [-15.0, -8.6, -4.3], "optB88-vdW": [-14.0, -7.9, -3.7], "spread": [6.3, 5.1, 4.3]}}}, "fastest_reaction_by_r²SCAN+rVV10_at_250_C": {"equation": "Ru(EtCp)₂ → C₁₄H₁₇Ru* + H*, by C–H scission", "doubts": ["Its top is the highest structure on the lowest way through all that DFT's search calculated, and may be no true saddle.", "Some of these results are doubtful; see the notes after them."], "sort": "scission of one of its C–H bonds", "lengths_at_its_top_Å": {"C–H, parting": 1.44}, "bader_charge_of_the_gas's_atoms_at_its_end_e": -0.59, "vibrations": "calculated", "log10_prefactor_per_second_at_250_C": 13.0, "notes_on_the_results": {"doubts": ["An approximate top stands in for its transition state, so its rate is rough.", "On its path the molecule comes near its periodic image, so the values include that contact."]}}, "other_reactions": [{"equation": "Ru(EtCp)₂ → Ru(EtCp)* + EtCp*", "no_result": "DFT followed it, but its top, its product or its rate was unsound, so its values are left out. As calculated it wasn't clearly faster than those that are given, though it might be."}], "notes_on_the_results": {"doubts": ["The bound molecule comes within 2.3 Å of its periodic image, so its energy includes that contact.", "The bound molecule has a bond far longer than in the gas (Ru–C, by 114%), so it's only loosely called whole. Its binding, and the barriers that count from it, are those of a molecule that has already opened or partly come apart."]}}}, "inhibitor_on_the_clean_surfaces": {"Ru(0001)": {"whole_molecule": {"shortest_distances_Å": {"its O to the face's Ru": 2.15}, "its_most_stretched_bond": "O–H, by 4%", "bader_charge_of_the_bound_molecule_e": -0.04, "binding_energy_eV": {"r²SCAN+rVV10": -1.11, "rev-vdW-DF2": -0.92, "optB88-vdW": -0.95, "spread": "0.19 eV (17%)"}, "vibrations": "calculated", "desorption": {"log10_prefactor_per_second_at_250_C": 16.7, "log10_rate_constant_per_second": {"r²SCAN+rVV10": [4.2, 6.6, 8.2], "rev-vdW-DF2": [6.4, 8.4, 9.7], "optB88-vdW": [6.1, 8.1, 9.5], "spread": [2.2, 1.8, 1.5]}}}, "fastest_reaction_by_r²SCAN+rVV10_at_250_C": {"equation": "AcOH → OAc* + H*, by O–H scission", "doubts": ["Some of these results are doubtful; see the notes after them."], "sort": "scission of its O–H bond", "lengths_at_its_top_Å": {"O–H, parting": 1.25}, "bader_charge_of_the_gas's_atoms_at_its_end_e": -0.89, "reaction_energy_eV": {"r²SCAN+rVV10": -2.26, "rev-vdW-DF2": -1.93, "optB88-vdW": -1.94, "spread": "0.33 eV (15%)"}, "vibrations": "calculated and estimated", "log10_prefactor_per_second_at_250_C": 12.8, "notes_on_the_results": {"doubts": ["Its reaction energy is that of a lower form of the product, to which no way was calculated."]}}, "other_reactions": [{"equation": "AcOH → C₂H₃O₂* + H*, by C–H scission", "doubts": ["Some of these results are doubtful; see the notes after them."], "r²SCAN+rVV10": {"reaction_energy_eV": -1.68}, "notes_on_the_results": {"doubts": ["Its reaction energy is that of a lower form of the product, to which no way was calculated."]}}]}, "ZrO₂": {"doubts": ["Some of these results are doubtful; see the notes after them."], "whole_molecule": {"shortest_distances_Å": {"its O to the face's Zr": 2.22, "its H to the face's O": 1.36}, "its_most_stretched_bond": "O–H, by 13%", "bader_charge_of_the_bound_molecule_e": -0.03, "binding_energy_eV": {"r²SCAN+rVV10": -1.53, "rev-vdW-DF2": -1.36, "optB88-vdW": -1.48, "HSE06-D3(BJ)": -1.56, "ωB97M-V": -1.49, "spread": "0.20 eV (13%)"}, "vibrations": "calculated", "desorption": {"log10_prefactor_per_second_at_250_C": 17.1, "log10_rate_constant_per_second": {"r²SCAN+rVV10": [-0.8, 2.6, 4.9], "rev-vdW-DF2": [1.2, 4.2, 6.3], "optB88-vdW": [-0.1, 3.2, 5.4], "HSE06-D3(BJ)": [-1.2, 2.3, 4.7], "ωB97M-V": [-0.3, 3.1, 5.3], "spread": [2.4, 1.9, 1.6]}}}, "fastest_reaction_by_r²SCAN+rVV10_at_250_C": {"equation": "OH* + AcOH → OAc* + H₂O", "doubts": ["Some of these results are doubtful; see the notes after them."], "sort": "condensation of its O–H with the face's O–H group", "reaction_energy_with_the_by_product_in_the_gas_eV": {"r²SCAN+rVV10": -1.11, "rev-vdW-DF2": -1.0, "optB88-vdW": -1.07, "HSE06-D3(BJ)": -1.2, "ωB97M-V": -1.16, "spread": "0.20 eV (18%)"}, "desorption_barrier_of_the_by_product_eV": {"r²SCAN+rVV10": 0.59, "rev-vdW-DF2": 0.48, "optB88-vdW": 0.52, "HSE06-D3(BJ)": 0.47, "ωB97M-V": 0.52, "spread": "0.12 eV (20%)"}, "vibrations": "calculated", "notes_on_the_results": {"doubts": ["No barrier was found on the path to its product, so its rate is an upper limit."]}}, "other_reactions": [{"equation": "AcOH → OAc* + H*, by O–H scission", "r²SCAN+rVV10": {"reaction_energy_eV": -1.54}, "notes_on_the_results": {"doubts": ["No barrier was found.", "At 250 °C its product mostly falls back."]}}], "notes_on_the_results": {"doubts": ["The face has rearranged under the bound molecule, in that 1 of its Zr–O bonds parted. The binding includes that, and no barrier to it was searched for."]}}}, "inhibitor_layers": {"Ru(0001)": {"form": "a layer of C₂H₃O₂ from AcOH, held by O–Ru bonds (AcOH → C₂H₃O₂* + ½ H₂)", "molecules_in_the_cell": 12, "molecules_per_nm2": 7.6, "height_Å": 4.6, "bonds_to_the_face": {"O–Ru": {"for_each_molecule": 2.0, "mean_Å": 2.08}}, "share_of_the_face_hidden_from_above": 0.99, "widest_opening_from_above_Å": 0.4, "widest_opening_with_one_missing_Å": 2.1, "energy_of_adding_the_first_eV": {"r²SCAN+rVV10": -1.55, "rev-vdW-DF2": -1.35, "optB88-vdW": -1.44, "spread": "0.20 eV (13%)"}, "loss_by_heat": {"equation": "C₂H₃O₂* → C₂H₃O* + O*", "doubts": ["An acid's layer on a metal may also decompose by C–H scission, which wasn't searched, and so may go far sooner than this.", "Some of these results are doubtful; see the notes after them."], "reaction_energy_eV": {"r²SCAN+rVV10": 2.07, "rev-vdW-DF2": 2.01, "optB88-vdW": 2.04, "spread": "0.06 eV (3%)"}, "vibrations": "calculated and estimated", "log10_rate_of_crossing_its_top_per_molecule_per_second": {"r²SCAN+rVV10": [-19.1, -12.9, -8.7], "rev-vdW-DF2": [-18.3, -12.3, -8.2], "optB88-vdW": [-19.3, -13.0, -8.8], "spread": [1.0, 0.7, 0.6]}, "notes_on_the_results": {"doubts": ["By r²SCAN+rVV10 at 250 °C its product mostly falls back, so its rate of crossing is an upper limit on its decomposing by this path.", "In C₂H₃O₂* → C₂H₃O* + O* nothing was followed to the gas. Its products lie where the path ended, which may be far above their lowest places. So the molecule may decompose nearly as fast as it crosses that top."]}}, "loss_by_H₂": {"equation": "C₂H₃O₂* + H₂ → AcOH + H*", "doubts": ["Some of these results are doubtful; see the notes after them."], "reaction_energy_with_the_by_product_in_the_gas_eV": {"r²SCAN+rVV10": 1.78, "rev-vdW-DF2": 1.55, "optB88-vdW": 1.76, "spread": "0.23 eV (13%)"}, "vibrations": "calculated", "notes_on_the_results": {"doubts": ["This is of H₂'s binding. The face has rearranged under the bound molecule, in that 1 of its Ru–O bonds parted. The binding includes that, and no barrier to it was searched for."]}}}, "ZrO₂": {"form": "a layer of C₂H₃O₂ from AcOH, held by O–Zr bonds, in place of some of the face's OH (AcOH + OH* → C₂H₃O₂* + H₂O)", "molecules_in_the_cell": 6, "molecules_per_nm2": 4.5, "height_Å": 3.0, "bonds_to_the_face": {"O–Zr": {"for_each_molecule": 2.5, "mean_Å": 2.29}, "C–Zr": {"for_each_molecule": 0.2, "mean_Å": 2.72}}, "share_of_the_face_hidden_from_above": 0.72, "widest_opening_from_above_Å": 3.2, "widest_opening_with_one_missing_Å": 4.3, "energy_of_adding_the_first_eV": {"r²SCAN+rVV10": -1.11, "rev-vdW-DF2": -1.0, "optB88-vdW": -1.07, "HSE06-D3(BJ)": -1.19, "ωB97M-V": -1.16, "spread": "0.19 eV (17%)"}, "loss_by_H₂": {"equation": "C₂H₃O₂* + H₂ → AcOH + H*", "doubts": ["Where a top has no imaginary vibration, its softest one is taken as the reaction's.", "Some of these results are doubtful; see the notes after them."], "note": "In r²SCAN+rVV10 its top is crossed far faster than this, and the rate is set by the escape of what leaves.", "reaction_energy_with_the_by_product_adsorbed_eV": {"r²SCAN+rVV10": 0.94, "rev-vdW-DF2": 0.92, "optB88-vdW": 0.96, "HSE06-D3(BJ)": 0.81, "ωB97M-V": 1.04, "spread": "0.23 eV (24%)"}, "reaction_energy_with_the_by_product_in_the_gas_eV": {"r²SCAN+rVV10": 2.31, "rev-vdW-DF2": 2.12, "optB88-vdW": 2.34, "HSE06-D3(BJ)": 2.11, "ωB97M-V": 2.35, "spread": "0.24 eV (10%)"}, "vibrations": "calculated", "notes_on_the_results": {"doubts": ["Its top has no imaginary vibration among the atoms that were moved, so it's very flat, or needs more of the face to move.", "The layer is crowded, in that its weakest molecule gains 0.8 eV less than a lone one in r²SCAN+rVV10. Any one molecule's loss can relieve that, so a fast loss may only thin the layer."]}}}}, "precursor_on_a_full_layer": {"Ru(0001)": {"cell": "1.57 nm², with 184 atoms in the slab and its layer, 2×2 k-points and a cutoff of 540 eV", "not_searched": ["The clean face's reaction Ru(EtCp)₂ → Ru(EtCp)* + EtCp* wasn't searched here."], "whole_molecule": {"shortest_distances_Å": {"its H to an inhibitor's H": 2.17}, "height_of_its_Ru_above_the_undisturbed_layer's_highest_heavy_atom_Å": 4.9, "bader_charge_of_the_bound_molecule_e": 0.01, "binding_energy_eV": {"r²SCAN+rVV10": -0.53, "rev-vdW-DF2": -0.42, "optB88-vdW": -0.63, "spread": "0.21 eV (40%)"}, "vibrations": "estimated", "desorption": {"log10_rate_constant_per_second": {"r²SCAN+rVV10": ["at once", "at once", "at once"], "rev-vdW-DF2": ["at once", "at once", "at once"], "optB88-vdW": [12.0, "at once", "at once"]}}}}, "ZrO₂": {"whole_molecule": {"shortest_distances_Å": {"its H to an inhibitor's O": 2.42}, "height_of_its_Ru_above_the_undisturbed_layer's_highest_heavy_atom_Å": 2.3, "bader_charge_of_the_bound_molecule_e": 0.02, "binding_energy_eV": {"r²SCAN+rVV10": -0.97, "rev-vdW-DF2": -0.82, "optB88-vdW": -1.14, "HSE06-D3(BJ)": -1.03, "ωB97M-V": -1.11, "spread": "0.32 eV (33%)"}, "vibrations": "estimated", "desorption": {"log10_prefactor_per_second_at_250_C": 18.2, "log10_rate_constant_per_second": {"r²SCAN+rVV10": [8.0, 10.0, 11.3], "rev-vdW-DF2": [9.9, 11.5, 12.6], "optB88-vdW": [6.0, 8.4, 9.9], "HSE06-D3(BJ)": [7.3, 9.4, 10.8], "ωB97M-V": [6.3, 8.6, 10.2], "spread": [3.9, 3.1, 2.7]}}}, "reactions": "The layer leaves no site for exchange of its EtCp with the face's O–H. The clean face's reaction Ru(EtCp)₂ → Ru(EtCp)* + EtCp* wasn't searched here. The products of an attack at the O that anchors the inhibitor, with a ligand going to the face's Zr didn't keep their bonds as DFT relaxed them."}}, "precursor_on_a_layer_with_one_molecule_missing": {"Ru(0001)": {"cell": "1.57 nm², with 177 atoms in the slab and its layer, 2×2 k-points and a cutoff of 540 eV", "not_searched": ["The clean face's reaction Ru(EtCp)₂ → Ru(EtCp)* + EtCp* wasn't searched here."], "whole_molecule": {"shortest_distances_Å": {"its C to an inhibitor's H": 2.59}, "height_of_its_Ru_above_the_undisturbed_layer's_highest_heavy_atom_Å": 3.4, "bader_charge_of_the_bound_molecule_e": 0.01, "binding_energy_eV": {"r²SCAN+rVV10": -0.65, "rev-vdW-DF2": -0.53, "optB88-vdW": -0.81, "spread": "0.28 eV (43%)"}, "vibrations": "estimated", "desorption": {"log10_rate_constant_per_second": {"r²SCAN+rVV10": [11.8, "at once", "at once"], "rev-vdW-DF2": ["at once", "at once", "at once"], "optB88-vdW": [10.0, 11.6, 12.6]}}}, "fastest_reaction_by_r²SCAN+rVV10_at_250_C": {"equation": "Ru(EtCp)₂ → C₁₄H₁₇Ru* + H*, by C–H scission", "doubts": ["Some of these results are doubtful; see the notes after them."], "sort": "scission of one of its C–H bonds", "lengths_at_its_top_Å": {"C–H, parting": 1.65}, "reaction_energy_eV": {"r²SCAN+rVV10": -0.19, "rev-vdW-DF2": 0.27, "optB88-vdW": 0.11, "spread": "0.46 eV (242%)"}, "vibrations": "estimated", "log10_prefactor_per_second_at_250_C": 12.3, "notes_on_the_results": {"doubts": ["By r²SCAN+rVV10 at 250 °C its H could return within a second, so its rate holds only if that H is carried off."]}}}, "ZrO₂": {"not_searched": ["The clean face's reaction Ru(EtCp)₂ → Ru(EtCp)* + EtCp* wasn't searched here.", "The products of an attack at the O that anchors the inhibitor, with a ligand going to the face's Zr didn't keep their bonds as DFT relaxed them."], "whole_molecule": {"shortest_distances_Å": {"its C to the face's Zr": 2.99}, "height_of_its_Ru_above_the_undisturbed_layer's_highest_heavy_atom_Å": 1.0, "bader_charge_of_the_bound_molecule_e": 0.03, "binding_energy_eV": {"r²SCAN+rVV10": -1.14, "rev-vdW-DF2": -0.91, "optB88-vdW": -1.3, "HSE06-D3(BJ)": -1.25, "ωB97M-V": -1.33, "spread": "0.42 eV (37%)"}, "vibrations": "estimated", "desorption": {"log10_prefactor_per_second_at_250_C": 18.2, "log10_rate_constant_per_second": {"r²SCAN+rVV10": [6.0, 8.4, 10.0], "rev-vdW-DF2": [8.8, 10.6, 11.8], "optB88-vdW": [4.1, 6.8, 8.6], "HSE06-D3(BJ)": [4.7, 7.3, 9.1], "ωB97M-V": [3.7, 6.5, 8.4], "spread": [5.1, 4.1, 3.4]}}}, "fastest_reaction_by_r²SCAN+rVV10_at_250_C": {"equation": "O–H* + Ru(EtCp)₂ → O–Ru(EtCp)* + EtCpH", "sort": "exchange of its EtCp with the face's O–H", "lengths_at_its_top_Å": {"O–H, parting": 1.34, "H–C, forming": 1.33, "Ru–O, forming": 3.13}, "reaction_energy_with_the_by_product_in_the_gas_eV": {"r²SCAN+rVV10": 1.47, "rev-vdW-DF2": 1.62, "optB88-vdW": 1.32, "HSE06-D3(BJ)": 1.49, "ωB97M-V": 1.49, "spread": "0.30 eV (20%)"}, "desorption_barrier_of_the_by_product_eV": {"r²SCAN+rVV10": 0.42, "rev-vdW-DF2": 0.34, "optB88-vdW": 0.58, "HSE06-D3(BJ)": 0.3, "ωB97M-V": 0.39, "spread": "0.28 eV (67%)"}, "vibrations": "estimated", "log10_prefactor_per_second_at_250_C": 12.7}}}, "comparison": {"about": "These are calculated steps on ideal slabs, and no forecast of whether or where a film grows, even where the methods agree. A rule that we built on such steps called 22 of 50 published cases of selective deposition rightly (44%), where always saying “no selectivity” gets 25. What follows comes from the same states as the rates above. The precursor's uptake is how often an empty site gains it for at least a second. Where the bound molecule stays that long, every collision is assumed to count, less any that a calculated saddle before that state turns back. Otherwise it's the collisions times the chance of its likeliest reaction that leaves its central atom there. It has a range where a product can fall back or carry that atom off, or where the whole molecule, if it ignored its neighbours, would fill most sites but leaves within a second, as the further step that uses that state up takes a second or no time. Where r²SCAN+rVV10 has a by-product leave within that second, its calculated exit is the further step, and gives no range. By our own criterion the inhibitor stays where a lone molecule takes the layer's form within 100 s at 100 Pa, and then can't return to the gas within a second. A form that loses an H to a metal, or an acidic one to a bare metallic nitride's N or a metal's adsorbed O (whose hop to the metal is assumed), stays instead unless it's over 0.2 eV uphill in free energy, with that H adsorbed or gone as H₂ at 0.1 Pa, and always where we lack the H's energy. The layer is then taken to be complete, unless heat removes one of its molecules, or takes one over the top of a scission on a metal (other than a β hydrogen's), within a second, which may only thin it, and the precursor then has no rate. Nor has it where a form that wouldn't last crosses such a top, or loses one of two fragments other than H, sooner than it returns to the gas. Otherwise, where no form stays the surface is taken to be clean, though a few molecules may still break there, and where only another form does, whose layer wasn't calculated, the precursor has no rate. A layer is full by our own cut-off on what a further molecule gains, and a missing molecule's site is as it was before the inhibitor came. Further bonds, cross-links and reactions of a molecule's leftover ligands are left out, and only a few sorts of loss were searched. A form that has given off a by-product is assumed not to return, though on a hydroxylated oxide it might, by taking a neighbouring OH's proton.", "the_inhibitor's_fate": {"Ru(0001)": {"note": "These leave out a possible way of decomposing, which wasn't searched.", "r²SCAN+rVV10": ["stays", "stays", "stays"], "rev-vdW-DF2": ["stays", "stays", "stays"], "optB88-vdW": ["stays", "stays", "stays"]}, "ZrO₂": {"note": "These leave out its decomposition, which has no calculated rate.", "r²SCAN+rVV10": ["stays", "stays", "stays"], "rev-vdW-DF2": ["stays", "stays", "stays"], "optB88-vdW": ["stays", "stays", "stays"], "HSE06-D3(BJ)": ["stays", "stays", "stays"], "ωB97M-V": ["stays", "stays", "stays"]}}, "log10_of_the_precursor's_uptake_on_Ru(0001)_over_that_on_ZrO₂": {"without the inhibitor": {"r²SCAN+rVV10": [15.7, 13.8, 12.5], "rev-vdW-DF2": [16.9, 14.8, 13.3], "optB88-vdW": [12.7, 11.4, 10.4], "spread": [4.2, 3.4, 2.9]}}, "at_250_C": {"the inhibitor": "By r²SCAN+rVV10, on Ru(0001) the inhibitor stays, and on ZrO₂ it stays. On Ru(0001) the layer may decompose far sooner than calculated, by a scission that wasn't searched. On ZrO₂ no rate is given for the layer's loss by heat. The film's own surface is like Ru(0001), so in this model further doses of the inhibitor would fare on the film as they do there.", "without the inhibitor": "By r²SCAN+rVV10, on Ru(0001) the precursor binds by 3.2 eV and stays, and is assumed to be taken up at every collision, which is an upper limit, as any barrier on its way in is left out. On Ru(0001) its bound state already has a bond far longer than in the gas, and so is partly reacted. On ZrO₂ the precursor is taken up by reacting (O–H* + Ru(EtCp)₂ → O–Ru(EtCp)* + EtCpH), at about 10^-10 s⁻¹. On ZrO₂ part of that reaction's way has no calculated top, so the rate may be too high. Its calculated uptake is at least tenfold faster on Ru(0001) by all 3 methods."}}, "run_times": {"about": "Measured hours of all the calculations that this pair draws on, most of which other records share. A card is a GPU.", "programs": ["dft", "dft", "PET-MAD-S 1.6.0", "dft-python", "simple-dftd3 1.7"], "r²SCAN+rVV10": {"core_hours": 2502.19, "card_hours": 0.85}, "rev-vdW-DF2": {"core_hours": 223.63}, "optB88-vdW": {"core_hours": 227.28}, "HSE06-D3(BJ)": {"core_hours": 6.49, "card_hours": 0.25}, "ωB97M-V": {"core_hours": 15.23, "card_hours": 0.63}, "searches, and other runs": {"core_hours": 948.49, "card_hours": 0.29}}}